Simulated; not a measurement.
{"formula": "Ca3La2PuN6", "space_group": "C2/m", "property": "band gap", "method": {"name": "HSE06, without phonons or spin–orbit coupling", "program": "dft", "known_error": "We have no test on such magnets, and in our tests on four magnetic dioxides of actinides HSE06 missed the measured gap by 0.3 eV on average."}, "notes": ["Whether the gap is direct is judged in the zone of the magnetic cell, which is twice as large as the crystal's primitive cell and folds its bands.", "HSE06 with spin–orbit coupling isn't set up here for magnets.", "Spin–orbit coupling, which is left out, splits a partly filled f shell, and may change this gap markedly.", "The remaining notes are on the crystal's structure and ground state.", "A partly filled 5f shell has several states in r²SCAN, and a calculation can end in one that is up to 0.1 eV per atom above the lowest, with another gap and another ranking of the magnetic orders.", "r²SCAN puts the filled 5f levels of plutonium too high and the empty ones too low, so the real gap may be much wider than r²SCAN's.", "r²SCAN can choose the wrong magnetic order, or give one to a crystal that really has none."], "caution": "The crystal's structure or ground state is in some doubt; see the notes after the results.", "values": {"band_gap_eV": 1.67, "gap_type": "indirect, but nearly direct", "least_direct_gap_eV": 1.68, "band_gap_with_spin_orbit_eV": null}, "structure": {"cell": {"a": 6.247, "b": 10.842, "c": 6.082, "beta": 110.09}, "sites": [["Ca", "2a", 0, 0, 0], ["Ca", "4g", 0, 0.3361, 0], ["La", "4h", 0, 0.1707, 0.5], ["Pu", "2d", 0, 0.5, 0.5], ["N", "4i", 0.2951, 0, 0.7076], ["N", "8j", 0.2292, 0.3485, 0.7332]], "relaxed_in": "r²SCAN", "starting_structure": "a calculated one from the Alexandria database"}, "ground_state": {"method": "r²SCAN", "program": "dft", "energy_above_hull_meV_per_atom": 40, "band_gap_eV": 0.55, "band_gap_with_spin_orbit_eV": 0.54, "magnetic_order": "antiferromagnetic"}, "notes_on_the_results": {"notes": ["The remaining notes are on the crystal's structure and ground state.", "The ground state's moments on plutonium are the spins alone, without the orbital moments that spin–orbit coupling brings. The real moments on plutonium, and their order, may be quite different, or they may vanish."]}, "run_times": {"this_property": ["HSE06 single point with band energies (24 atoms, 24 k-points, bands at 4 k-points, spin-polarised): 42 min on 16 vCPUs (Intel Xeon).", "PBEsol+U single point, 2 runs (24 atoms, 9 k-points, spin-polarised): 20 to 46 s each on 4 vCPUs (Intel Xeon).", "PBEsol+U search for the lowest filling of the orbitals (24 atoms, 9 k-points, spin-polarised, light settings): 2.7 min on 4 vCPUs (Intel Xeon).", "HSE06 single point (24 atoms, 24 k-points, spin-polarised): 9.3 min on 16 vCPUs (AMD EPYC).", "Together these used 14 vCPU-hours."]}}